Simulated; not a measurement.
{"formula": "AlZrSbO6", "space_group": "P4_2nm", "property": "large polarons", "method": {"name": "r²SCAN, by Fröhlich's model and Feynman's solution of it, from the band masses, the Born charges and the vibrations at Γ", "program": "dft", "known_error": "In our tests on six simple semiconductors and halides, the electrons' coupling lay within 20% of the value that follows from measurements in five (listed by Devreese, arXiv:cond-mat/0004497) and was half of it in CuCl (whose measured phonon we took from memory), and holes, edges of d or f bands and compounds of Pb, Bi or Po weren't tested."}, "notes": ["Spin–orbit coupling is left out. Where an edge is made of the levels of Sb, other than s levels, it can change that carrier's mass severalfold, and the other values change with the mass.", "Masses are in electron masses, at the polar phonons' energy from each band edge, and α is the Fröhlich coupling. The model leaves out short-range forces, which can trap a carrier whatever its α.", "The remaining notes are on the crystal's structure and ground state.", "The gap in r²SCAN is typically 20 to 30% too narrow, by our tests."], "caution": "Some of these results are doubtful; see the notes after them.", "values": {"electron_frohlich_coupling": 2.55, "electron_polaron_binding_meV": 210, "electron_polaron_mass_m_e": 1.6, "hole_frohlich_coupling": 3.31, "hole_polaron_binding_meV": 277, "hole_polaron_mass_m_e": 3.6, "mean_longitudinal_polar_phonon_meV": 80}, "structure": {"cell": {"a": 4.658, "c": 9.209}, "sites": [["Al", "2a", 0, 0, 0], ["Zr", "2a", 0, 0, 0.3315], ["Sb", "2a", 0, 0, 0.6663], ["O", "4c", 0.1839, 0.1839, 0.8373], ["O", "4c", 0.1973, 0.1973, 0.1557], ["O", "4c", 0.2049, 0.2049, 0.5073]], "relaxed_in": "r²SCAN", "starting_structure": "a calculated one from the Alexandria database"}, "ground_state": {"method": "r²SCAN", "program": "dft", "energy_above_hull_meV_per_atom": 60, "magnetic_order": "none"}, "notes_on_the_results": {"notes": ["ε∞ is 4.04 and ε₀ is 16.3, and 1/ε∞ − 1/ε₀, as a mean over directions, is 0.187. The longitudinal polar modes that screen most lie between 53 and 100 meV.", "Electrons, at Γ: the conductivity mass is 0.94, and α uses ⟨√m⟩² = 1.0. Summed over the polar modes, α is 2.55, and with a mean phonon of 79 meV the length √(ħ/2mω) is 6.9 Å. The polaron is bound by 210 meV, and its mass is 1.6.", "Holes, at Γ: the conductivity mass is 1.8, and α uses ⟨√m⟩² = 1.8. Summed over the polar modes, α is 3.31, and with a mean phonon of 80 meV the length √(ħ/2mω) is 5.2 Å. The polaron is bound by 277 meV, and its mass is 3.6. So heavy a carrier, with so short a length, may really be a small polaron, which this model doesn't describe."]}, "run_times": {"this_property": ["r²SCAN DFPT Γ-point phonons, permittivity and Born charges with their ground state (18 atoms, 75 k-points, further k-points of its own for the field's response): 54 s on 16 vCPUs (Intel Xeon).", "r²SCAN single point with band energies (18 atoms, 75 k-points, bands at 49 k-points): 39 s on 4 vCPUs (Intel Xeon).", "Together these used 17 vCPU-minutes."]}}